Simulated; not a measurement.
{"formula": "Ba2PdF6", "space_group": "Cmce", "property": "Seebeck coefficient against doping and temperature", "of": {"carriers": "electrons"}, "method": {"name": "Boltzmann equation at a constant relaxation time, on HSE06's bands with spin–orbit coupling, as our own script fitted them to its levels and r²SCAN's", "program": "The DFT code and BoltzTraP2 26.3.1", "known_error": "In our only tests with gaps over 1 eV in r²SCAN, on three oxides and TiCoSb, whose gaps reach 2.2 eV, it fell short of all 14 measured coefficients, typically by a third. Our checks add no k-points between the lines that a note describes, so a value can occasionally be off by several times what they show, above all where many bands cross near an edge, as in a supercell."}, "notes": ["Each mass is that of one parabolic band with as many electrons and the same conductivity or Seebeck coefficient.", "While one sign of carrier conducts, the coefficient depends on how the relaxation time changes with energy, and not on its length. The second set of values has scattering in proportion to the density of states, which in doped crystals missed measurements by more, nearly always falling short, and sometimes had the wrong sign.", "Doping only moves the Fermi level in the static crystal's bands, which is crude at 10²¹ per cm³. Phonon drag and polarons are left out, and whether the crystal can be so doped or so heated isn't calculated.", "The remaining notes are on the crystal's structure and ground state.", "In our tests on compounds of Rh, Ir, Pd, Pt or Au with oxygen or a halogen, the gap in r²SCAN was typically 30 to 50% narrower than HSE06's, which may itself be too wide."], "caution": "Some of these results are doubtful; see the notes after them.", "values": {"net_doping_per_cm3": [1e+18, 1e+19, 1e+20, 1e+21], "seebeck_coefficient_microvolt_per_K": {"300 K": [-790, -592, -393, -191], "600 K": [-806, -608, -409, -205], "900 K": [-810, -611, -412, -208]}, "seebeck_coefficient_with_scattering_by_density_of_states_microvolt_per_K": {"300 K": [-780, -582, -383, -183], "600 K": [-808, -609, -410, -207], "900 K": [-813, -614, -415, -212]}, "seebeck_coefficient_by_axis_microvolt_per_K": {"a": {"300 K": [null, null, null, null], "600 K": [null, null, null, null], "900 K": [null, null, null, null]}, "b": {"300 K": [-788, -590, -391, -189], "600 K": [-805, -607, -408, -204], "900 K": [-809, -610, -411, -207]}, "c": {"300 K": [-792, -593, -395, -193], "600 K": [-807, -609, -410, -206], "900 K": [-810, -612, -413, -208]}}, "conductivity_over_relaxation_time_1e18_per_ohm_m_s": {"300 K": [0.0014, 0.014, 0.14, 1.3], "600 K": [0.00079, 0.0079, 0.078, 0.72], "900 K": [0.00054, 0.0054, 0.054, 0.5]}, "conductivity_over_relaxation_time_by_axis_1e18_per_ohm_m_s": {"a": {"300 K": [null, null, null, null], "600 K": [null, null, null, null], "900 K": [null, null, null, null]}, "b": {"300 K": [0.002, 0.02, 0.2, 1.8], "600 K": [0.0011, 0.011, 0.11, 1.0], "900 K": [0.00078, 0.0078, 0.077, 0.71]}, "c": {"300 K": [0.0021, 0.021, 0.21, 1.9], "600 K": [0.0012, 0.012, 0.12, 1.1], "900 K": [0.00083, 0.0083, 0.082, 0.76]}}, "fermi_level_above_the_conduction_band_bottom_eV": {"300 K": [-0.2, -0.14, -0.08, -0.02], "600 K": [-0.44, -0.32, -0.2, -0.07], "900 K": [-0.68, -0.5, -0.32, -0.13]}, "conductivity_mass_in_electron_masses": {"300 K": [20, 20, 21, 22], "600 K": [36, 36, 36, 39], "900 K": [52, 52, 52, 56]}, "seebeck_mass_in_electron_masses": {"300 K": [10, 10, 9.9, 8.9], "600 K": [5.6, 5.6, 5.6, 5.0], "900 K": [3.9, 3.9, 3.8, 3.4]}, "highest_power_factor_over_relaxation_time_1e10_W_per_m_K2_s": {"300 K": 4.6, "600 K": 3.0, "900 K": 2.2}, "doping_at_that_power_factor_per_cm3": {"300 K": 9e+20, "600 K": 1e+21, "900 K": 1e+21}, "seebeck_coefficient_at_that_power_factor_microvolt_per_K": {"300 K": -198, "600 K": -205, "900 K": -208}, "gap_of_these_bands_eV": 4.06}, "structure": {"cell": {"a": 17.09, "b": 6.199, "c": 6.193}, "sites": [["Ba", "8d", 0.3396, 0, 0], ["Pd", "4a", 0, 0, 0], ["F", "8e", 0.25, 0.244, 0.25], ["F", "16g", 0.0825, 0.1581, 0.8416]], "relaxed_in": "r²SCAN", "starting_structure": "a measured one from the Crystallography Open Database"}, "ground_state": {"method": "r²SCAN", "program": "dft", "energy_above_hull_meV_per_atom": 0, "magnetic_order": "none"}, "notes_on_the_results": {"notes": ["The electrons are so heavy that they may hop rather than move in bands, which the calculation assumes.", "The bands are r²SCAN's, corrected by a fit to HSE06's own levels at 32 k-points. Near the edges the fit misses a point that is left out of it by about 1 meV, on average.", "The bands have a gap of 4.06 eV, against a gap of 2.15 eV in r²SCAN with spin–orbit coupling.", "Within 0.3 eV of their bottom, the conduction bands have minima at the zone-boundary point k = (0.5, 0.5, 0.5) (one valley, shared by 2 bands). Here k is in the reciprocal axes of the conventional cell. Valleys with a barrier of under 15 meV between them count as one. Where two bands cross, the interpolation can make the crossing look like a valley.", "The sums count the calculated bands' states within 1.2 eV of the band edges, with BoltzTraP2's limit on the Fermi function's argument (fd._FD_XMAX) set to 60. For the second set, our script finds the mean squared velocity at each energy in bins of 0.005 meV, on up to eight randomly shifted k-meshes.", "BoltzTraP2 interpolated the bands from 96 k-points that symmetry leaves distinct, and misses further points near the edges by about 1 meV. The crystal's lattice planes lie up to 8.5 Å apart, so each k-point near a band edge was put on a line of 16 across the zone, at right angles to those planes. As a check, the sums were repeated with lines of half as many, and with a Fourier series that is smoother from one line to the next, each time with other random shifts. That changes the given tables of Seebeck coefficients and conductivities by 1% or less, with a coefficient's size taken as at least 86 μV/K and at most 500. Any that it changes by over 5%, or doesn't give, is null, as is an axis's coefficient wherever its conductivity is. So is any mass or power factor that rests on one, or itself changes by over 10%, or whose best doping isn't settled.", "The values without an axis are for grains of all orientations side by side. It can conduct under 5% as well along a as it does at best, so the coefficient there is of little use.", "The highest power factor is sought among the dopings of 10¹⁷ to 10²¹ per cm³ that give the coefficient the carriers' own sign, and leave the Fermi level within 0.5 eV of the gap. At 600 and 900 K it is still rising at one of those limits."]}, "run_times": {"this_property": ["r²SCAN+SOC single point with band energies, 5 runs (18 atoms, 36 k-points): from 18 s (bands at 8 k-points) to 39 s (bands at 75 k-points) on 16 vCPUs, summing to 2.3 min.", "Gaussian-process model of a hybrid's correction to the bands, 3 runs: 1 to 2 s each on 4 vCPUs (AMD EPYC), summing to 5 s.", "HSE06+SOC single point with band energies, 3 runs (18 atoms, 15 k-points, light settings): from 99 s to 1.8 min (both of those: bands at 9 k-points) on 32 vCPUs (AMD EPYC), summing to 5.1 min.", "BoltzTraP2, band interpolation and Boltzmann transport, 3 runs (18 atoms, 10 bands): from 10 s to 11 s (both of those: 96 irreducible k-points) on 4 vCPUs (AMD EPYC), summing to 31 s.", "BoltzTraP2, band interpolation and search for valleys (18 atoms, 10 bands, 27 irreducible k-points): 2 s on 4 vCPUs (AMD EPYC).", "Together these used 3.4 vCPU-hours."]}}